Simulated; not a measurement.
{"formula": "Ba2Ta6O15(SeO3)2", "space_group": "C2/m", "property": "electronic permittivity and Born charges", "method": {"name": "HSE06 perturbation theory, with the ions held, on the structure from r²SCAN", "program": "dft", "known_error": "In our tests of HSE06 on 19 crystals without moments, the electronic permittivity was typically 2% from the measured one, and at worst 35% too low."}, "notes": ["The indices and the reflectance, at normal incidence, hold well below the gap and above the vibrations, and the polarisability is by Clausius and Mossotti's relation. A single permittivity is a mean over directions, and the single index and the reflectance follow from the mean electronic permittivity. The principal indices are listed lowest first, and the birefringence is their spread.", "Tensors have x along a and y in the plane of a and b, and a Born tensor is that of the atom at its site's listed position, with a row for each direction of the field. An element's sites are numbered in the structure's order.", "The structure's stability wasn't tested in HSE06.", "The values leave out spin–orbit coupling.", "The remaining notes are on the crystal's structure and ground state.", "In a wide-gap oxide of Ti, V, Nb, Ta, Mo or W, the gap in r²SCAN is typically 0 to 15% below the measured edge of absorption, by our tests.", "With spin–orbit coupling a gap in r²SCAN is usually too narrow, so it needn't be nearer the real one than the gap without."], "caution": "Some of these results are doubtful; see the notes after them.", "structure": {"cell": {"a": 16.606, "b": 5.667, "c": 9.633, "beta": 97.18}, "sites": [["Ba", "4i", 0.1355, 0, 0.5338], ["Ta", "4i", 0.0996, 0, 0.9188], ["Ta", "4i", 0.3215, 0, 0.83], ["Ta", "4i", 0.4818, 0, 0.3334], ["Se", "4i", 0.2729, 0, 0.2692], ["O", "2a", 0, 0, 0], ["O", "4h", 0, 0.2799, 0.5], ["O", "4i", 0.2073, 0, 0.842], ["O", "4i", 0.3548, 0, 0.396], ["O", "4i", 0.4136, 0, 0.7164], ["O", "8j", 0.0632, 0.2403, 0.7783], ["O", "8j", 0.1458, 0.2502, 0.0519], ["O", "8j", 0.2201, 0.229, 0.333]], "relaxed_in": "r²SCAN", "starting_structure": "a guess, made by putting other elements into another crystal's structure, and relaxing or resizing it with learned potentials"}, "values": {"electronic_permittivity": 3.97, "refractive_index": 1.99, "principal_refractive_indices": [1.922, 2.023, 2.032], "birefringence": 0.11, "reflectance_below_the_gap": 0.11, "electronic_polarisability_Å3_per_formula_unit": 53.4, "electronic_permittivity_tensor": [[4.08, 0, 0.06], [0, 4.13, 0], [0.06, 0, 3.7]], "born_charges_e": [{"site": "Ba", "mean": 2.8, "tensor": [[2.73, 0, -0.18], [0, 2.97, 0], [-0.09, 0, 2.69]]}, {"site": "Ta1", "mean": 8.4, "tensor": [[8.62, 0, -0.28], [0, 8.72, 0], [0.01, 0, 7.86]]}, {"site": "Ta2", "mean": 6.79, "tensor": [[7.47, 0, 0.19], [0, 7.52, 0], [-0.21, 0, 5.39]]}, {"site": "Ta3", "mean": 6.71, "tensor": [[6.78, 0, 0.36], [0, 6.33, 0], [0.58, 0, 7.02]]}, {"site": "Se", "mean": 2.74, "tensor": [[3.02, 0, 0.49], [0, 3.48, 0], [0.45, 0, 1.7]]}, {"site": "O1", "mean": -3.22, "tensor": [[-6.24, 0, 2.29], [0, -1.29, 0], [2.05, 0, -2.12]]}, {"site": "O2", "mean": -2.66, "tensor": [[-1.67, 0, -0.41], [0, -2.46, 0], [-0.45, 0, -3.87]]}, {"site": "O3", "mean": -2.95, "tensor": [[-5.68, 0, 0.67], [0, -1.61, 0], [0.46, 0, -1.57]]}, {"site": "O4", "mean": -1.88, "tensor": [[-2.8, 0, -0.82], [0, -1.42, 0], [-0.29, 0, -1.42]]}, {"site": "O5", "mean": -2.78, "tensor": [[-5.4, 0, 1.84], [0, -1.05, 0], [1.79, 0, -1.9]]}, {"site": "O6", "mean": -2.99, "tensor": [[-1.78, 1.03, -0.76], [1.06, -4.1, 2.29], [-0.84, 2.14, -3.1]]}, {"site": "O7", "mean": -2.86, "tensor": [[-1.57, -1.0, -0.92], [-1.01, -4.23, -2.37], [-0.77, -1.91, -2.78]]}, {"site": "O8", "mean": -1.92, "tensor": [[-1.62, 0.61, 0.17], [0.72, -2.59, 0.05], [-0.03, 0.5, -1.55]]}]}, "ground_state": {"method": "r²SCAN", "program": "dft", "energy_above_hull_meV_per_atom": 0, "magnetic_order": "none"}, "notes_on_the_results": {"notes": ["Those differ slightly, which adds to the error of any difference between the runs, and can by itself fail a check.", "The field's k-mesh was a little too coarse. So HSE06's response is corrected by two thirds of the change that r²SCAN shows from that mesh to a converged one, since HSE06's electronic permittivity changed by about that share in our tests. Uncorrected, the mean electronic permittivity is 3.94."]}, "run_times": {"this_property": ["HSE06 single point (31 atoms, 9 k-points): 30 s on 16 vCPUs (Intel Xeon).", "HSE06 DFPT permittivity and Born charges with their ground state (31 atoms, 9 k-points): 30 min on 16 vCPUs (Intel Xeon).", "r²SCAN DFPT permittivity and Born charges with their ground state (31 atoms, 9 k-points): 2.8 min on 16 vCPUs (Intel Xeon).", "r²SCAN DFPT permittivity and Born charges with their ground state (31 atoms, 24 k-points, further k-points of its own for the field's response): 43 s on 16 vCPUs (Intel Xeon).", "Together these used 9.0 vCPU-hours."]}}